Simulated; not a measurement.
{"formula": "Na3PdIn2O6", "space_group": "C2/m", "property": "magnetic ground state among collinear orders", "method": {"name": "r²SCAN", "program": "dft", "known_error": "On insulators without a U in our tests, it told rightly whether a magnet has a net moment or is an antiferromagnet in 124 of 135, missed measured ordered moments by 0.4 μB on average, and gave an order to 9 of 22 that really have none. Its competing phases and elements may have used any of our builds. Put on one zero, their energies agreed within 0.13 meV per atom in nine of ten, but about one magnetic run in fifty ended in another state."}, "notes": ["The moments are spins alone, and a site's is that within a sphere whose radius is about 0.4 of its atom's shortest bond.", "A label such as O2 counts that element's sites, in the structure's order."], "caution": "Some of these results are doubtful; see the notes after them.", "structure": {"cell": {"a": 5.514, "b": 9.731, "c": 5.664, "beta": 108.07}, "sites": [["Na", "2a", 0, 0, 0], ["Na", "4g", 0, 0.3376, 0], ["Pd", "2d", 0, 0.5, 0.5], ["In", "4h", 0, 0.1693, 0.5], ["O", "4i", 0.2512, 0, 0.7021], ["O", "8j", 0.2409, 0.3331, 0.7198]], "relaxed_in": "r²SCAN", "starting_structure": "a calculated one from the Alexandria database"}, "values": {"magnetic_order": "antiferromagnetic", "kind_of_order_is_decided_in_this_method": true, "net_moment_μB_per_formula_unit": 0.0, "site_moments_μB": {"Pd": [0.55, -0.55], "O2": [0.1, -0.1]}, "list_of_orders": [{"order": "the ground state's order (spins opposed in all of the Pd–Pd pairs at 5.51 Å, half at 5.59 Å and none at 5.66 Å)", "energy_meV_per_magnetic_atom": -2.9}, {"order": "spins opposed in none of the Pd–Pd pairs at 5.51 Å, all at 5.59 Å and all at 5.66 Å", "energy_meV_per_magnetic_atom": -2.5}, {"order": "spins opposed in none of the Pd–Pd pairs at 5.51 Å, none at 5.59 Å and all at 5.66 Å", "energy_meV_per_magnetic_atom": -2.2}, {"order": "spins opposed in all of the Pd–Pd pairs at 5.51 Å, half at 5.59 Å and all at 5.66 Å", "energy_meV_per_magnetic_atom": -1.0}, {"order": "parallel spins", "energy_meV_per_magnetic_atom": 0}]}, "ground_state": {"method": "r²SCAN", "program": "dft", "energy_above_hull_meV_per_atom": 50}, "notes_on_the_results": {"notes": ["By their coarse meshes of k-points, the list's energies can be several meV off.", "Spins are opposed in all of the Pd–Pd pairs at 5.51 Å and in half at 5.59 Å. The spins form alternating (110) layers, 4.6 Å apart.", "This is the lowest state found from seven collinear starts. The list's distances and energies, per Pd, are from rougher runs with fewer k-points, on the structure relaxed from parallel spins. With the full k-points, and relaxed only where that promised a gain, this state lies 2.9 meV per Pd below parallel spins. Relaxing this order promised next to no gain, so its structure is the one to which the parallel start relaxed. The list leaves out further states, from −0.8 up.", "Without a U, the gap in r²SCAN of a compound with moments on an open d shell can be several times too narrow."]}}